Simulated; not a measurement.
{"formula": "BaPdZn3", "space_group": "Cmcm", "property": "plasma frequency and Fermi velocity", "method": {"name": "r²SCAN", "program": "The DFT code and BoltzTraP2 26.3.1", "known_error": "In our tests on 28 metals, its plasma frequencies missed the measured ones by 13% in the median and were mostly too high, most of all in the magnets Fe and FeSn, at 1.7 and 2.6 times the measured."}, "notes": ["BoltzTraP2 interpolated the bands from 3097 irreducible k-points. The sums over the Fermi surface are at 300 K, without spin–orbit coupling. The plasma frequency is Drude's, unscreened. All electrons are taken to have one mean free path λ, which isn't calculated. Correlations that make electrons heavier are left out."], "structure": {"cell": {"a": 6.484, "b": 11.74, "c": 5.527}, "sites": [["Ba", "4c", 0, 0.3893, 0.25], ["Pd", "4a", 0, 0, 0], ["Zn", "4c", 0, 0.8027, 0.25], ["Zn", "8g", 0.2121, 0.1414, 0.25]], "relaxed_in": "r²SCAN", "starting_structure": "a calculated one from the Alexandria database"}, "values": {"plasma_frequency_eV": 3.75, "rms_fermi_velocity_1e5_m_per_s": 5.59, "resistivity_times_mean_free_path_1e-16_ohm_m2": 20.9, "lowest_plasma_frequency_eV": 2.98, "highest_plasma_frequency_eV": 4.21, "resistivity_times_mean_free_path_along_best_axis_1e-16_ohm_m2": 17.3, "resistivity_times_mean_free_path_along_worst_axis_1e-16_ohm_m2": 30.9}, "ground_state": {"method": "r²SCAN", "program": "dft", "energy_above_hull_meV_per_atom": 82, "magnetic_order": "none"}, "notes_on_the_results": {"notes": ["The plasma frequency is 4.21 eV along b, 3.94 along a and 2.98 along c, with a root mean square of 3.75. On their own k-mesh, these sums have 0.36 states per eV and atom at the Fermi level.", "The resistivity times λ is 17.3 × 10⁻¹⁶ Ω m² along b, 18.7 along a and 30.9 along c, with a harmonic mean of 20.9."]}, "run_times": {"this_property": ["r²SCAN single point with band energies, 10 runs (10 atoms, 216 k-points): from 9 s (bands at 68 k-points) to 47 s (bands at 1,548 k-points) on 16 vCPUs (AMD EPYC), summing to 4.2 min.", "BoltzTraP2, band interpolation and Boltzmann transport, 5 runs (10 atoms, 5 bands): from 4 s (68 irreducible k-points) to 52 s (3,097 irreducible k-points) on 4 vCPUs (Intel Xeon), summing to 73 s.", "Together these used 72 vCPU-minutes."]}}